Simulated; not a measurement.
{"formula": "LaPtIn2", "space_group": "Cmcm", "property": "optical response and colour of a metal", "method": {"name": "r²SCAN", "program": "dft", "known_error": "In our tests on 21 metals, its reflectance near 633 nm missed the measured one by 4 percentage points in the median, but by 19 to 28 in copper, TiN and AuAl₂, and in an earlier test by 38 in VN."}, "notes": ["The spectrum is that of independent particles, without local fields or spin–orbit coupling. The free electrons' damping isn't calculated, but taken as 0.1 eV. The transitions between bands are smeared by 0.1 eV, and their lifetimes, which would smooth peaks and dips, are left out.", "A reflectance is a flat surface's at normal incidence, and the colour is that of its mirror reflection in daylight. They and ε are means over polarisations. The film is free-standing and has that mean ε, and the sunlight is AM1.5G. The sphere is far smaller than the wavelength, and a value for a range is a mean over photon energy. The dip is the lowest clear local minimum from 390 to 750 nm, and its place is only rough.", "r²SCAN misplaces the f levels of La, so the transitions from or to them are unreliable.", "The lowest plasmon is taken as the first energy at which ε₁ rises through zero with an ε₂ under 2, or under 5 if that zero is sharp. The strongest peak of energy loss can lie far higher. Over 8 eV ε₁ often grazes zero, so the plasmon can be many eV wide, and another zero could have counted. Its energy hasn't been tested against measurement."], "caution": "The crystal's structure or ground state is in some doubt; see the notes after the results.", "structure": {"cell": {"a": 4.175, "b": 20.66, "c": 4.626}, "sites": [["La", "4c", 0, 0.1143, 0.25], ["Pt", "4c", 0, 0.3332, 0.25], ["In", "4c", 0, 0.4625, 0.25], ["In", "4c", 0, 0.7469, 0.25]], "relaxed_in": "r²SCAN", "starting_structure": "a calculated one from the Alexandria database"}, "values": {"unscreened_plasma_energy_of_free_electrons_eV": 4.55, "least_unscreened_plasma_energy_over_polarisations_eV": 2.8, "polarisation_of_plasmon_and_onset": "along a", "lowest_plasmon_eV": 12.14, "interband_onset_eV": null, "reflectance_percent": {"450 nm": 41, "550 nm": 50, "633 nm": 53, "650 nm": 53}, "permittivity_at_633_nm": {"ε1": -1.9, "ε2": 16}, "dip_in_reflectance": {"wavelength_nm": 440, "reflectance_percent": 41}, "interband_ε2": {"0.5 eV": 53, "0.75 eV": 34, "1 eV": 22, "1.25 eV": 17, "1.5 eV": 17, "2 eV": 16, "3 eV": 11, "5 eV": 7.6}, "plasmonic_quality_−ε1/ε2_at_633_nm": 0.12, "colour_CIELAB": {"L*": 76, "a*": 2, "b*": 9, "C*": 9}, "sunlight_absorbed_by_an_opaque_piece_percent": 43, "daylight_through_a_10_nm_film_percent": 33, "width_of_hyperbolic_range_eV": 0.0, "absorption_of_a_small_sphere_in_water_um2_per_um3": {"400 to 700 nm": 20, "700 to 1350 nm": 6.9}, "mean_interband_ε2_from_800_to_2500_nm": 26}, "ground_state": {"method": "r²SCAN", "program": "dft", "energy_above_hull_meV_per_atom": 33, "magnetic_order": "none"}, "notes_on_the_results": {"notes": ["The free electrons' plasma energy is 4.55 eV (5.7 along a, 2.8 along b and 4.6 along c). The plasmon is given for light polarised along a, where the crystal conducts best. That polarisation's ε₁ first rises through zero at 2.60 eV, but with an ε₂ of 7.9 that is too damped to count as a plasmon. The lowest zero that is sharp, or has little loss, is the plasmon at 12.14 eV.", "For light polarised along a, the ε₂ of the transitions between bands is already over 1 at 0.3 eV, the lowest energy that is looked at, so no onset is given. A clear window, in which it stays under 1 just above the plasmon, is looked for only where the plasmon lies under 5 eV.", "At 633 nm, by axis, ε is −3.6 + 11i along a, 0.15 + 22i along b and −2.3 + 16i along c. Depending on the polarisation, it reflects 52% along a, 55% along b and 53% along c, a contrast of 3 points.", "The absorption of a small sphere of it in water has no strong, clear peak between 0.5 and 5 eV, but rises to 64 μm² per μm³ by 5 eV. The sphere's plasmon needs ε₁ near −3.5 and a small ε₂.", "From 1.08 eV to 1.96 eV, ε₁ is negative for one polarisation and positive for another, and that is the widest of several such stretches. But to count as hyperbolic it has to be larger in size than ε₂ in both, and no such range is 0.05 eV wide. Within that stretch it comes nearest at 1.32 eV, where ε is −15 + 12i along a, 4.8 + 24i along b and −4.5 + 19i along c.", "The remaining notes are on the crystal's structure and ground state.", "Another structure of this formula, one built by analogy with a form of LaPdIn₂, in space group Cmcm too but with its atoms arranged differently, lies 28 meV per atom below the crystal."]}, "run_times": {"this_property": ["r²SCAN single point with independent-particle optics (8 atoms, 384 k-points, 192-point k-mesh for the optics, 148 bands, k·p interpolation between the k-points): 2.1 min on 4 vCPUs (Intel Xeon)."]}}